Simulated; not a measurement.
{"formula": "RbNaIn2Br8", "space_group": "I-4m2", "property": "orbital make-up of the electronic states", "method": {"name": "r²SCAN+rVV10, with Löwdin's projections of the states", "program": "our DFT code", "known_error": "In our tests on 61 crystals, our DFT code and VASP agreed within 0.05 eV on a centre and 1 point on a share nine times in ten, but another choice of orbitals often changes a share by 10 to 60% of itself, and typically moves a centre by 0.1 eV, or by 0.3 for an early metal's d and 0.7 for a metal's p."}, "notes": ["Our DFT code projects the states on free atoms' orbitals, made orthogonal by Löwdin's method, and our own script averages over energy, so counts and shares are approximate.", "A shell's centre is the mean energy of the middle 80% of its filled states, over all its element's atoms, and its marks are the means around their 10% and 90% points. Its count includes its share of the bonds, so a formally empty shell has one too.", "Energies are from the valence-band top, and states are counted down to −17 eV. A shell may have gaps between its marks, so its centre is a mean and needn't be a level. Weight in a distant band can pull a mark far out, and the centre too.", "The shares of the highest filled and the lowest empty state are means over any states that are degenerate with them. Those within 0.3 eV can differ, since a flatter band nearby can outweigh that state.", "The rest of the states lies in shells that aren't named, such as most elements' outer s, or in no orbital, as between the atoms. Most metals' empty p shells aren't projected on, so their neighbours' counts and shares take in part of that weight.", "These states are calculated without spin–orbit coupling, which would split Br 4p, In 5p and Rb 4p.", "The remaining notes are on the crystal's structure and ground state.", "The gap of a halide in r²SCAN+rVV10 is typically 25 to 35% too narrow, by our tests."], "structure": {"cell": {"a": 10.395, "c": 8.63}, "sites": [["Rb", "2a", 0, 0, 0], ["Na", "2c", 0, 0.5, 0.25], ["In", "2b", 0, 0, 0.5], ["In", "2d", 0, 0.5, 0.75], ["Br", "8i", 0.1955, 0, 0.6725], ["Br", "8i", 0.3178, 0, 0.0587]], "relaxed_in": "r²SCAN+rVV10", "starting_structure": "a calculated one from the Alexandria database"}, "values": {"filled_shells": {"Rb 4p": {"electrons_per_atom": 6.0, "centre_eV": -8.65, "lower_mark_eV": -8.7, "upper_mark_eV": -8.6}, "In 5s": {"electrons_per_atom": 0.9, "centre_eV": -5.45, "lower_mark_eV": -13.6, "upper_mark_eV": -4.1}, "In 5p": {"electrons_per_atom": 1.4, "centre_eV": null, "lower_mark_eV": null, "upper_mark_eV": -1.2}, "Br 4p": {"electrons_per_atom": 5.5, "centre_eV": -0.85, "lower_mark_eV": -2.6, "upper_mark_eV": -0.1}}, "shares_within_0.3_eV_of_the_valence_band_top_percent": {"Br 4p": 99, "the rest": 1}, "shares_within_0.3_eV_of_the_conduction_band_bottom_percent": {"In 5s": 41, "Br 4p": 29, "the rest": 29}, "shares_of_the_highest_filled_state_percent": {"Br 4p": 98, "the rest": 2}, "shares_of_the_lowest_empty_state_percent": {"In 5s": 41, "Br 4p": 26, "the rest": 34}}, "ground_state": {"method": "r²SCAN+rVV10", "program": "our DFT code", "energy_above_hull_meV_per_atom": 84, "magnetic_order": "none"}, "notes_on_the_results": {"notes": ["Part of In 5p lies far down, among the s bands, which pull its lower mark down to −13.7 eV, and can pull its centre too, which comes out at −5.11 eV, so neither is given as a value.", "The highest energy at which Rb 4p holds most of the states is −8.62 eV, and the next band begins 4.00 eV above that."]}, "run_times": {"this_property": ["Our DFT code, r²SCAN+rVV10 single point with density of states (12 atoms, 4×4×4 k-mesh, 9×9×9 k-mesh for the density of states): 43 s on 16 vCPUs (Intel Xeon)."]}}